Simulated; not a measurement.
{"formula": "RbK2SnSb3", "space_group": "Cm", "property": "band gap", "method": {"name": "HSE06, without phonons or spin–orbit coupling, but for the values that name the coupling", "program": "dft", "known_error": "In our tests on 27 semiconductors to which it gave under 1 eV, HSE06 missed the measured gap by 0.2 eV on average."}, "notes": ["The change that spin–orbit coupling makes to the gap is from HSE06 made self-consistent with it.", "In our tests on 16 gaps under 4 eV, HSE06 with the coupling was 0.2 eV narrower than measured on average, and it can be 1 eV narrower in an ionic crystal.", "Coordinates of k are in the reciprocal axes of the conventional cell."], "caution": "Some of these results are doubtful; see the notes after them.", "values": {"band_gap_eV": 0.17, "gap_type": "direct", "valence_top_at": "zone-boundary point k = (0, 0, 0.5)", "conduction_bottom_at": "zone-boundary point k = (0, 0, 0.5)", "least_direct_gap_eV": 0.17, "band_gap_with_spin_orbit_eV": 0.11, "least_direct_gap_with_spin_orbit_eV": 0.11}, "structure": {"cell": {"a": 17.741, "b": 4.305, "c": 7.076, "beta": 96.59}, "sites": [["Rb", "2a", 0, 0, 0], ["K", "2a", 0.2897, 0, 0.7381], ["K", "2a", 0.703, 0, 0.2461], ["Sn", "2a", 0.0862, 0, 0.4903], ["Sb", "2a", 0.3663, 0, 0.2523], ["Sb", "2a", 0.6276, 0, 0.7503], ["Sb", "2a", 0.9207, 0, 0.5009]], "relaxed_in": "r²SCAN+rVV10", "starting_structure": "a calculated one, made by putting other elements into a structure from the Materials Project or the Crystallography Open Database and relaxing it with the learned potential PET-OMat"}, "ground_state": {"method": "r²SCAN+rVV10", "program": "dft", "energy_above_hull_meV_per_atom": 18, "band_gap_eV": 0.0, "band_gap_with_spin_orbit_eV": 0.0, "magnetic_order": "none"}, "notes_on_the_results": {"notes": ["In so narrow a gap the coupling may have inverted the bands, which this calculation doesn't check.", "The remaining notes are on the crystal's structure and ground state.", "The ground state's bands, in r²SCAN+rVV10, touch or overlap only slightly, and that functional can close a real gap."]}, "run_times": {"this_property": ["HSE06 single point with band energies, 9 runs (7 atoms): from 9 s (25 k-points, bands at 5 k-points) to 44 s (64 k-points, bands at 5 k-points) on 16 vCPUs, summing to 3.5 min.", "HSE06+SOC single point with band energies, 5 runs (7 atoms, 36 k-points): from 83 s (bands at 5 k-points) to 6.2 min (bands at 11 k-points) on 16 vCPUs, summing to 19 min.", "Together these used 5.9 vCPU-hours."]}}